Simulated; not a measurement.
{"material": "amorphous SiO₂/largely crystalline HfO₂ with an oxide layer of Cs, at 3.6×10¹⁴ cations/cm²", "family": "thinner and thicker dipole layers between amorphous silica and largely crystalline hafnia", "design": {"dopant": "Cs", "codopant": null, "share": 50, "cations": 4}, "added_cations_1e14_per_cm2": {"Cs": 3.63}, "method": "Learned potentials made this structure. NEP89 quenched the two films, and PET-MAD relaxed them, and then, with every mass set to 25 u, melted the middle of the stack at 5000 K, held it at 3200 K for 4.5 ps, cooled it to 1400 K in 9 ps and then to 100 K, and relaxed it. r²SCAN at 500 eV (PAW, Γ point, dipole correction) then relaxed it for up to 12 steps, towards 0.12 eV/Å. Atoms tagged 0 stayed where the potentials put them, and those tagged 2 moved as one body. The undoped stacks' and crystalline oxides' values were calculated beforehand in the DFT code, with the same PAW files. A threshold shift is the vacuum step of a blank, which is the same stack with a layer of HfO₂, less this stack's. The blank's layer has as many cations as this one. What HSE06 adds to the blank is taken from a blank with eight. No cell was tested for whether bonds still join the silica to the hafnia.", "check_against_measurements": "At this dose the method failed its check. With La, Al and Y, mean shifts from the blank were 0.165 V off, where predicting no shift gives 0.166, though the three came out in the measured order. From the stack with no layer, which wasn't the check's zero, they were 0.05 V off. The measured values were interpolated or scaled from other doses, and the other elements and quantities are unchecked at this one. No measured shift was compared for Cs.", "limits": "There is no silicon channel, gate metal or fixed charge, and the layer was put at the interface by hand. The potentials have no explicit long-range electrostatics. PET-MAD's energies favour large dipoles more than r²SCAN's do, so it probably exaggerates differences between layers. The slab's free faces can set its gap. The melt's height is fixed by an assumed volume for each oxide, which the added thickness mostly repeats.", "note": "This is one small glass. Its step scatters from glass to glass by 0.6 to 1.2 V, depending on the layer, so only the mean of many is a prediction. A state's shares are as the DFT code divides it among the atoms, and another division would give other shares.", "zero_of_the_shifts": "The blank only adds HfO₂ to HfO₂, which should shift nothing, yet its vacuum step lies 0.21 ± 0.05 V from that of the stack with no layer, for an unknown cause. So the zero of these shifts is unsure by about that much, and those from the blank were mostly more negative than the measured ones.", "threshold_shift_of_all_cells_V": {"mean": -1.535, "standard_error": 0.116, "cells": 126, "mean_from_the_stack_with_no_layer": -1.317}, "r2SCAN": {"vacuum_step_hafnia_less_silica_eV": 0.141, "slab_gap_eV": 4.028, "highest_filled_state_shares": {"O": 0.94, "Si": 0.0, "Hf": 0.06, "Cs": 0.0}, "lowest_empty_state_shares": {"O": 0.7, "Si": 0.23, "Hf": 0.03, "Cs": 0.04}, "threshold_shift_V": -1.412, "largest_force_left_eV_per_angstrom": 0.1, "dopants": {"Cs": {"effective_coordination_number": 8.13, "oxygen_bond_angstrom": 3.249, "share_of_its_oxygens_on_Si": 0.61, "share_of_its_oxygens_on_Hf": 0.44}}, "Si_O_Si_bridges": 48, "oxygens_on_one_Si": 2, "O_O_bonds": 0}, "structure_from_the_learned_potentials": {"cell_angstrom": [10.5, 10.5, 29.0], "elements": "O Si O O O Si Si Si Si O O Si O O O O Si O O O O O O Si O Si O O O O O Si O O O O Si O O Si O O Si O Si Si O O O Si Si Si Si O Si Si O Si O O O Si Si O O O O O O O O O O Hf O O O Hf Hf Hf O O O Hf O O O O Hf Hf Hf Hf O Hf Hf O O O O O Hf Hf O O O Hf Hf Hf O O O O O O O Hf O O O O O O O Hf O O Hf Hf Hf O O Hf O O O O Hf O O O O O O Hf Cs Cs Cs O Cs O", "tags": "100111011111110000011000110101110111101010111000010100011101000001110001222211122121211111112122112221212221222211121112211212122111221122112212111111", "positions_angstrom": [[4.794, 10.254, 12.109], [4.524, 10.298, 6.074], [1.972, 4.996, 6.62], [3.209, 10.448, 10.049], [4.574, 6.009, 10.526], [3.9, 2.794, 12.711], [3.104, 3.962, 7.191], [9.993, 6.535, 12.376], [5.817, 9.218, 11.399], [0.905, 8.656, 10.416], [8.482, 6.367, 12.998], [0.719, 9.123, 11.954], [2.894, 1.609, 12.085], [2.17, 5.223, 11.102], [4.598, 0.019, 7.712], [3.506, 0.895, 5.411], [0.924, 6.164, 7.086], [7.426, 4.479, 6.468], [9.435, 8.549, 8.784], [0.446, 5.322, 12.774], [7.392, 9.473, 11.66], [1.912, 10.171, 7.016], [0.801, 6.593, 8.655], [9.848, 1.529, 6.419], [0.212, 7.912, 12.901], [7.357, 5.343, 12.437], [3.828, 8.836, 5.85], [8.046, 1.338, 12.426], [4.62, 3.964, 6.523], [1.902, 5.885, 14.651], [4.113, 3.487, 11.065], [10.475, 7.59, 9.615], [3.237, 8.404, 8.369], [5.585, 2.438, 12.661], [5.828, 5.556, 12.938], [3.36, 6.616, 12.848], [3.273, 0.134, 11.671], [7.57, 10.186, 7.668], [7.302, 2.862, 10.526], [2.565, 8.672, 6.894], [10.028, 10.232, 12.105], [9.697, 3.078, 6.825], [7.058, 2.6, 12.122], [5.563, 7.845, 12.152], [4.748, 6.468, 12.059], [2.15, 1.126, 6.294], [9.974, 0.565, 7.732], [9.91, 5.659, 6.702], [6.497, 2.114, 7.055], [3.502, 4.764, 10.3], [7.138, 0.727, 6.484], [8.55, 0.086, 11.543], [8.919, 4.444, 7.173], [8.658, 4.427, 8.792], [4.135, 9.626, 8.997], [7.313, 4.261, 9.709], [5.458, 9.146, 9.816], [2.156, 5.409, 12.967], [6.092, 4.233, 8.67], [2.156, 9.684, 12.418], [2.488, 2.455, 7.19], [8.942, 10.105, 8.55], [6.124, 3.7, 7.126], [1.508, 7.546, 6.412], [8.492, 1.073, 5.639], [7.319, 5.433, 10.812], [8.753, 0.371, 9.965], [9.757, 6.709, 10.763], [3.309, 4.565, 8.656], [6.03, 0.002, 5.538], [0.724, 1.404, 5.562], [2.923, 4.012, 13.254], [3.659, 2.735, 21.771], [5.409, 3.851, 22.052], [0.162, 5.261, 21.57], [5.402, 5.222, 23.521], [7.883, 3.459, 18.596], [7.061, 1.875, 19.748], [9.429, 4.956, 18.207], [7.162, 1.268, 23.162], [7.16, 0.012, 21.58], [7.789, 3.848, 12.898], [1.908, 10.472, 23.534], [6.13, 4.497, 18.293], [7.156, 7.985, 21.763], [5.572, 8.667, 19.921], [8.963, 1.708, 20.323], [2.62, 3.728, 16.874], [5.828, 10.046, 18.038], [3.116, 0.386, 19.376], [1.154, 2.658, 17.928], [4.149, 2.215, 16.218], [3.647, 5.262, 21.57], [1.732, 5.499, 16.519], [8.913, 3.85, 22.055], [8.906, 5.225, 23.522], [7.504, 0.575, 18.35], [5.623, 3.467, 19.914], [8.914, 10.472, 23.532], [5.41, 10.473, 23.535], [5.407, 9.103, 22.062], [3.748, 7.408, 19.125], [3.656, 0.011, 21.578], [5.278, 0.548, 16.425], [0.162, 2.735, 21.773], [3.653, 6.513, 23.156], [1.91, 3.852, 22.059], [10.168, 0.429, 19.523], [0.161, 0.013, 21.574], [0.155, 7.987, 21.766], [5.413, 2.415, 23.582], [1.902, 7.666, 23.585], [0.316, 3.95, 19.209], [9.229, 9.075, 19.829], [5.098, 0.914, 19.417], [3.66, 1.266, 23.162], [9.062, 6.46, 19.698], [3.752, 9.27, 18.241], [0.294, 6.624, 17.706], [1.912, 2.415, 23.589], [5.407, 7.663, 23.584], [1.524, 9.394, 19.76], [7.541, 5.855, 17.752], [7.154, 6.516, 23.151], [2.83, 1.302, 17.558], [7.152, 5.261, 21.566], [7.179, 7.372, 19.269], [8.907, 9.103, 22.058], [0.161, 1.264, 23.162], [0.007, 4.16, 16.678], [5.425, 6.233, 19.146], [0.285, 7.535, 19.558], [7.163, 2.736, 21.768], [8.903, 7.665, 23.583], [6.969, 8.438, 17.675], [1.507, 1.572, 19.713], [1.905, 9.103, 22.059], [3.655, 7.986, 21.772], [5.5, 3.597, 16.685], [3.196, 6.641, 17.368], [1.906, 5.223, 23.532], [8.91, 2.416, 23.589], [10.424, 1.117, 17.634], [0.155, 6.517, 23.156], [5.574, 7.236, 15.424], [8.175, 1.928, 15.75], [0.496, 2.865, 10.481], [2.058, 6.818, 19.936], [1.848, 9.351, 15.845], [3.894, 2.126, 14.33]]}, "structure_after_r2SCAN": {"cell_angstrom": [10.5, 10.5, 29.0], "elements": "O Si O O O Si Si Si Si O O Si O O O O Si O O O O O O Si O Si O O O O O Si O O O O Si O O Si O O Si O Si Si O O O Si Si Si Si O Si Si O Si O O O Si Si O O O O O O O O O O Hf O O O Hf Hf Hf O O O Hf O O O O Hf Hf Hf Hf O Hf Hf O O O O O Hf Hf O O O Hf Hf Hf O O O O O O O Hf O O O O O O O Hf O O Hf Hf Hf O O Hf O O O O Hf O O O O O O Hf Cs Cs Cs O Cs O", "tags": "100111011111110000011000110101110111101010111000010100011101000001110001222211122121211111112122112221212221222211121112211212122111221122112212111111", "positions_angstrom": [[4.797, 10.219, 12.094], [4.524, 10.298, 6.074], [1.972, 4.996, 6.62], [3.21, 10.447, 10.038], [4.603, 5.978, 10.496], [3.938, 2.769, 12.674], [3.104, 3.962, 7.191], [10.02, 6.508, 12.385], [5.829, 9.194, 11.384], [0.913, 8.644, 10.421], [8.504, 6.344, 12.997], [0.736, 9.094, 11.966], [2.902, 1.6, 12.054], [2.19, 5.212, 11.083], [4.598, 0.019, 7.712], [3.506, 0.895, 5.411], [0.924, 6.164, 7.086], [7.426, 4.479, 6.468], [9.435, 8.549, 8.784], [0.475, 5.288, 12.748], [7.399, 9.473, 11.638], [1.912, 10.171, 7.016], [0.801, 6.593, 8.655], [9.848, 1.529, 6.419], [0.251, 7.874, 12.91], [7.387, 5.324, 12.412], [3.828, 8.836, 5.85], [8.098, 1.335, 12.396], [4.62, 3.964, 6.523], [1.976, 5.882, 14.576], [4.121, 3.452, 11.014], [10.475, 7.589, 9.621], [3.237, 8.404, 8.369], [5.622, 2.415, 12.568], [5.845, 5.497, 12.88], [3.388, 6.627, 12.779], [3.284, 0.124, 11.66], [7.57, 10.186, 7.668], [7.339, 2.843, 10.49], [2.565, 8.672, 6.894], [10.034, 10.188, 12.124], [9.697, 3.078, 6.825], [7.102, 2.584, 12.089], [5.628, 7.804, 12.112], [4.784, 6.446, 12.026], [2.15, 1.126, 6.294], [9.974, 0.565, 7.732], [9.91, 5.659, 6.702], [6.497, 2.114, 7.055], [3.52, 4.746, 10.284], [7.138, 0.727, 6.484], [8.573, 0.062, 11.538], [8.919, 4.444, 7.173], [8.658, 4.427, 8.792], [4.135, 9.626, 8.997], [7.32, 4.25, 9.698], [5.461, 9.136, 9.8], [2.202, 5.402, 12.936], [6.092, 4.233, 8.67], [2.166, 9.679, 12.406], [2.488, 2.455, 7.19], [8.942, 10.105, 8.55], [6.124, 3.7, 7.126], [1.508, 7.546, 6.412], [8.492, 1.073, 5.639], [7.351, 5.427, 10.79], [8.787, 0.364, 9.966], [9.768, 6.71, 10.774], [3.309, 4.565, 8.656], [6.03, 0.002, 5.538], [0.724, 1.404, 5.562], [2.985, 4.006, 13.21], [3.977, 2.593, 21.573], [5.728, 3.71, 21.854], [0.481, 5.12, 21.372], [5.721, 5.081, 23.323], [8.209, 3.327, 18.45], [7.374, 1.704, 19.57], [9.727, 4.802, 18.064], [7.48, 1.127, 22.964], [7.478, -0.13, 21.382], [7.84, 3.832, 12.853], [2.226, 10.33, 23.336], [6.46, 4.358, 18.144], [7.475, 7.844, 21.565], [5.903, 8.525, 19.722], [9.279, 1.519, 20.122], [2.946, 3.631, 16.748], [6.132, 9.922, 17.817], [3.43, 0.247, 19.207], [1.475, 2.533, 17.768], [4.44, 2.109, 16.101], [3.966, 5.121, 21.373], [1.999, 5.386, 16.429], [9.231, 3.708, 21.857], [9.224, 5.083, 23.324], [7.792, 0.47, 18.11], [5.926, 3.305, 19.72], [9.233, 10.331, 23.334], [5.728, 10.331, 23.337], [5.725, 8.961, 21.864], [4.074, 7.275, 18.973], [3.974, -0.131, 21.38], [5.568, 0.429, 16.201], [0.48, 2.594, 21.575], [3.971, 6.372, 22.958], [2.228, 3.711, 21.861], [10.518, 0.274, 19.338], [0.479, -0.129, 21.376], [0.474, 7.845, 21.568], [5.731, 2.274, 23.384], [2.22, 7.524, 23.388], [0.65, 3.832, 19.055], [9.533, 8.922, 19.627], [5.414, 0.76, 19.227], [3.979, 1.124, 22.964], [9.367, 6.3, 19.538], [4.072, 9.135, 18.074], [0.585, 6.475, 17.546], [2.23, 2.273, 23.391], [5.726, 7.521, 23.386], [1.824, 9.267, 19.556], [7.868, 5.724, 17.576], [7.473, 6.374, 22.953], [3.144, 1.17, 17.394], [7.47, 5.12, 21.368], [7.512, 7.259, 19.078], [9.226, 8.962, 21.86], [0.48, 1.122, 22.964], [0.314, 3.984, 16.538], [5.744, 6.098, 18.95], [0.586, 7.382, 19.401], [7.482, 2.594, 21.57], [9.221, 7.523, 23.385], [7.28, 8.315, 17.472], [1.835, 1.453, 19.549], [2.224, 8.962, 21.861], [3.973, 7.844, 21.574], [5.816, 3.486, 16.524], [3.492, 6.516, 17.214], [2.224, 5.082, 23.334], [9.229, 2.274, 23.391], [10.762, 0.983, 17.453], [0.474, 6.375, 22.958], [5.894, 6.904, 15.429], [8.535, 1.809, 15.625], [0.424, 2.906, 10.746], [2.372, 6.698, 19.759], [2.256, 9.21, 15.657], [3.97, 2.076, 14.251]]}, "run_times": ["melt and quench of 2 cells with the learned potential PET-MAD, 64 runs (150 atoms): 2,106 to 4,467 s each on 4 vCPUs (AMD EPYC, Intel Xeon).", "r²SCAN relaxation, 127 runs (150 atoms): 109 to 1,030 s each on 16 vCPUs (AMD EPYC, Intel Xeon).", "HSE06 single point, 4 runs (150 atoms): 405 to 669 s each on 16 vCPUs (AMD EPYC, Intel Xeon)."]}